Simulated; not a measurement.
{"formula": "V3W4Cr", "space_group": "P4/mmm", "property": "relaxed structure and formation energy", "method": {"name": "r²SCAN", "program": "dft", "known_error": "On alloys and other crystals with few anions or none in our tests, it missed measured formation enthalpies by 0.05 eV per atom and volumes by 1.5% on average. Its competing phases and elements may have used any of our builds. Put on one zero, their energies agreed within 0.13 meV per atom in nine of ten, but about one magnetic run in fifty ended in another state."}, "notes": ["A learned potential took the relaxation's first steps, and DFT finished it. No distortion of lower symmetry was looked for, except any that an order of spins or orbitals brings, so the crystal may be unstable against one.", "The values with spin–orbit coupling rest on a further run, with no atom moved. All the others leave it out.", "The hull is built from a list of measured and predicted phases of these elements, in the same method. Most of those were relaxed by a learned potential and then loosely by DFT, which in a few left the potential's cell as it was.", "In our tests the cohesive energies of 22 transition metals missed by 0.4 eV per atom on average, and a compound carries its elements' errors in proportion.", "The states at the Fermi level are averaged over about 0.1 eV.", "A label such as V1 counts that element's sites, in the structure's order.", "The formation energy is relative to bcc V, bcc W and antiferromagnetic bcc Cr.", "Our list of phases has no other structure of this formula, so none was compared.", "r²SCAN puts the magnetic metals Cr, Fe and Co too low in energy beside many of their compounds, so one that has been made can seem unstable, most of all where that element is among its competing phases. In our tests, the formation energies of CoSb, Co₂P, Zr₂Co, HfCo₂, FeGe, FeSi and Cr₃Si lay about 0.1 to 0.2 eV per atom above measured ones, but those of Pt's alloys with Cr or Fe (CrPt₃, FePt, FePt₃ and Fe₃Pt) lay about as far below."], "values": {"formation_energy_eV_per_atom": -0.038, "energy_above_hull_meV_per_atom": 42, "cohesive_energy_eV_per_atom": 6.21, "band_gap_eV": 0.0, "states_at_fermi_level_per_eV_per_atom": 0.51, "unenhanced_sommerfeld_coefficient_mJ_per_K2_per_mol_of_atoms": 1.21, "density_g_per_cm3": 13.73, "volume_Å3_per_atom": 14.21, "magnetic_order": "none", "formation_energy_with_spin_orbit_eV_per_atom": -0.032, "band_gap_with_spin_orbit_eV": 0.0, "states_at_fermi_level_with_spin_orbit_per_eV_per_atom": 0.51, "dimensions_of_bonding": 3, "is_polar": false, "nearest_neighbours_Å": {"W–Cr": 2.62, "V–W": 2.64}, "neighbours": {"V1": "8 W at 2.65 Å and 6 V (4 at 3.05 and 2 at 3.08 Å)", "V2": "8 W (4 at 2.64 and 4 at 2.66 Å), 1 Cr at 3.04 Å and 5 V (4 at 3.05 and 1 at 3.08 Å)", "W1": "8 V (4 at 2.64 and 4 at 2.65 Å) and 6 W (4 at 3.05, 1 at 3.08 and 1 at 3.10 Å)", "W2": "4 Cr at 2.62 Å, 4 V at 2.66 Å and 6 W (1 at 2.97, 4 at 3.05 and 1 at 3.08 Å)", "Cr": "8 W at 2.62 Å, 2 V at 3.04 Å and 4 Cr at 3.05 Å"}, "lowest_mixture_of_other_formulas": [{"formula": "V4W5", "space_group": "C2/m", "share_of_atoms": 0.75, "formation_energy_eV_per_atom": -0.09, "structure_is_from": "OQMD"}, {"formula": "VW2", "space_group": "I4/mmm", "share_of_atoms": 0.125, "formation_energy_eV_per_atom": -0.096, "structure_is_from": "OQMD"}, {"formula": "Cr", "share_of_atoms": 0.125}], "energy_above_that_mixture_meV_per_atom": 42}, "structure": {"cell": {"a": 3.049, "c": 12.236}, "sites": [["V", "1a", 0, 0, 0], ["V", "2g", 0, 0, 0.2513], ["W", "2h", 0.5, 0.5, 0.1265], ["W", "2h", 0.5, 0.5, 0.3786], ["Cr", "1b", 0, 0, 0.5]], "relaxed_in": "r²SCAN", "before_relaxation": {"source": "a calculated one from the Alexandria database", "space_group": "P4/mmm", "cell": {"a": 3.069, "c": 12.294}, "sites": [["V", "1a", 0, 0, 0], ["V", "2g", 0, 0, 0.2515], ["W", "2h", 0.5, 0.5, 0.1264], ["W", "2h", 0.5, 0.5, 0.3783], ["Cr", "1b", 0, 0, 0.5]]}}, "notes_on_the_results": {"notes": ["No lower state came from starting with parallel or opposed spins."]}, "run_times": {"relaxation_and_ground_state": ["The learned potential PET-OMat, first guess at the structure, which DFT may not use (8 atoms): 11 s on 4 vCPUs (AMD EPYC).", "r²SCAN single point, 23 runs: from 10 s (8 atoms, 256 k-points, light settings) to 55 s (16 atoms, 128 k-points, spin-polarised, light settings) on 4 vCPUs (Intel Xeon), summing to 10 min.", "r²SCAN single point, 2 runs (spin-polarised, light settings): 7 s (16 atoms, 128 k-points) and 50 s (32 atoms, 64 k-points) on 16 vCPUs.", "r²SCAN relaxation (8 atoms, 324 k-points, 5 steps): 25 s on 4 vCPUs (Intel Xeon).", "r²SCAN relaxation (8 atoms, 768 k-points, 4 steps): 5 s on 16 vCPUs (AMD EPYC).", "r²SCAN single point with band energies (8 atoms, 392 k-points, bands at 196 k-points): 43 s on 4 vCPUs (Intel Xeon).", "r²SCAN single point with density of states (8 atoms, 200 k-points, 1,600-point k-mesh for the density of states): 19 s on 4 vCPUs (Intel Xeon).", "r²SCAN+SOC single point with density of states (8 atoms, 200 k-points, 1,600-point k-mesh for the density of states): 8 s on 16 vCPUs (AMD EPYC).", "Together these used 67 vCPU-minutes."]}}